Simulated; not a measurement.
{"formula": "Ba3MgGeN4", "space_group": "Pnna", "property": "electric field gradients and quadrupole couplings", "method": {"name": "r²SCAN", "program": "dft", "known_error": "In our tests on 74 crystals, 83 quadrupole couplings of various elements lay typically 10% from the measured ones, and within 25% four times in five, though small ones can be far off."}, "notes": ["The gradients are for atoms at rest. Vzz is the tensor's principal value of largest size. A coupling is the size of eQVzz/h, for the isotope's tabulated quadrupole moment Q (Stone, IAEA, INDC(NDS)-0833, 2021). A site's number counts its element's sites in the structure's order.", "The remaining notes are on the crystal's structure and ground state.", "The gap in r²SCAN is typically 20 to 30% too narrow, by our tests."], "caution": "Some of these results are doubtful; see the notes after them.", "values": {"sites": {"Ba1": {"Vzz_1e21_V_per_m2": 17.1, "asymmetry": 0.28, "isotope": "137Ba", "quadrupole_coupling_size_MHz": 97.7, "highest_NQR_line_MHz": 49.5}, "Ba2": {"Vzz_1e21_V_per_m2": -10.8, "asymmetry": 0.97, "isotope": "137Ba", "quadrupole_coupling_size_MHz": 61.7, "highest_NQR_line_MHz": 35.4}, "Mg": {"Vzz_1e21_V_per_m2": -1.78, "asymmetry": 0.09, "isotope": "25Mg", "quadrupole_coupling_size_MHz": 8.56, "highest_NQR_line_MHz": 2.56}, "Ge": {"Vzz_1e21_V_per_m2": -3.49, "asymmetry": 0.29, "isotope": "73Ge", "quadrupole_coupling_size_MHz": 16.6, "highest_NQR_line_MHz": 2.74}, "N1": {"Vzz_1e21_V_per_m2": 3.82, "asymmetry": 0.21, "Vzz_axis": "at 14° to its shortest bond (to Ge)", "isotope": "14N", "quadrupole_coupling_size_MHz": 1.89, "highest_NQR_line_MHz": 1.52}, "N2": {"Vzz_1e21_V_per_m2": 3.98, "asymmetry": 0.63, "Vzz_axis": "towards a neighbouring Ge", "isotope": "14N", "quadrupole_coupling_size_MHz": 1.97, "highest_NQR_line_MHz": 1.78}}}, "structure": {"cell": {"a": 6.217, "b": 10.576, "c": 10.141}, "sites": [["Ba", "4c", 0.25, 0, 0.0904], ["Ba", "8e", 0.1147, 0.1558, 0.41], ["Mg", "4d", 0.6618, 0.25, 0.25], ["Ge", "4c", 0.25, 0, 0.7666], ["N", "8e", 0.0282, 0.0838, 0.6661], ["N", "8e", 0.1315, 0.6352, 0.6334]], "relaxed_in": "r²SCAN", "starting_structure": "a calculated one from the Materials Project"}, "ground_state": {"method": "r²SCAN", "program": "dft", "energy_above_hull_meV_per_atom": 0, "magnetic_order": "none"}, "notes_on_the_results": {"notes": ["By Löwdin's projections, N1's p orbital along the axis of Vzz holds 1.33 electrons, and the two across it 1.52 each on average; N2's p orbital along the axis of Vzz holds 1.32 electrons, and the two across it 1.53 each on average. These counts move charge from anions to cations, so they compare only between sites with like neighbours, and to about 0.03 electron. In our tests such counts followed large changes of a gradient, but not always those of about 10%.", "Where the asymmetry is near 1, Vzz's sign and axis say little."]}, "run_times": {"this_property": ["r²SCAN single point with electric field gradients (36 atoms, 60 k-points): 14 s on 16 vCPUs (AMD EPYC).", "r²SCAN single point (36 atoms, 60 k-points): 25 s on 16 vCPUs (AMD EPYC).", "Together these used 10 vCPU-minutes."]}}